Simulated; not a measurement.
{"formula": "NiTa2O6", "space_group": "P4_2/mnm", "property": "sound speeds, the Debye temperature, and rough estimates of the thermal conductivity", "method": {"name": "Christoffel's equation for sound, starting from the crystal as relaxed in RPBE", "program": "dft", "run_in": "RPBE", "by_quantity": ["Debye temperature, longitudinal speed of sound, transverse speed of sound: RPBE, from the elastic constants"], "in_general": "The elastic constants, from strained cells in the ground state's own method, give the speeds and the Debye temperature. Cahill's model gives the conductivity of a glass, and Slack's formula a rough one for the crystal, with no scattering calculated and the anharmonicity guessed from Poisson's ratio. In our test on 51 measured crystals, with r²SCAN's elastic constants, Slack's was typically off by a factor of 2.6, either way. The ground state's own program gives the stresses. Our own scripts fit the elastic constants to them, and apply the published formulas."}, "structure": {"cell": {"a": 4.828, "c": 9.168}, "sites": [["Ni", "2a", 0, 0, 0], ["Ta", "4e", 0, 0, 0.3303], ["O", "4f", 0.3119, 0.3119, 0], ["O", "8j", 0.2962, 0.2962, 0.3246]], "relaxed_in": "RPBE", "starting_structure": "a measured one from the Crystallography Open Database"}, "values": {"longitudinal_sound_speed_of_a_polycrystal_in_km/s": 5.78, "shear_sound_speed_of_a_polycrystal_in_km/s": 3.14, "Debye_mean_of_the_sound_speeds_in_km/s": 3.43, "highest_sound_speed_in_any_direction_in_km/s": 6.45, "lowest_sound_speed_in_any_direction_in_km/s": 2.36, "acoustic_impedance_of_a_polycrystal_in_MRayl": 46.4, "Debye_temperature_from_the_elastic_constants_in_K": 448, "least_lattice_thermal_conductivity_at_300_K_by_Cahill's_model_in_W/(m_K)": 1.11, "lattice_thermal_conductivity_at_300_K_by_Slack's_formula_in_W/(m_K)": 6.1}, "notes_on_the_results": {"notes": ["Sound, from the elastic constants by the DFT code's RPBE: in a polycrystal 5.78 km/s lengthwise and 3.14 in shear, from a bulk modulus of 163 GPa, a shear modulus of 79.3 GPa and a density of 8.03 g/cm³. Its acoustic impedance is 46.4 MRayl.", "The three waves' speeds in km/s are 5.17, 4.47 and 2.93 along a; 6.45, 2.93 and 2.93 along c. Over all directions they range from 2.36 to 6.45.", "Debye temperature: 448 K, from a mean speed of 3.43 km/s, which is over the single crystal's directions and weights the slowest waves most.", "Cahill's model gives 1.11 W/(m K) at 300 K for the conductivity that its lattice would have as a glass, which is roughly the least that it could have.", "Slack's formula gives 6.1 W/(m K) at 300 K, for 18 atoms in the primitive cell and a Grüneisen parameter of 1.71, which is only guessed from Poisson's ratio, 0.29. No scattering of phonons was calculated."]}, "run_times": {"this_calculation": ["RPBE relaxation in a fixed cell for the elastic constants, 7 runs (36 atoms, 54 k-points, spin-polarised): from 54 s (4 steps) to 4.9 min (16 steps) on 16 vCPUs (AMD EPYC), summing to 20 min."]}}